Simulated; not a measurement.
{"formula": "Ba3Th2UN6", "space_group": "C2/m", "property": "orbital make-up of the electronic states", "method": {"name": "r²SCAN, with Löwdin's projections of the states", "program": "our DFT code", "known_error": "In our tests on 61 crystals, our DFT code and VASP agreed within 0.05 eV on a centre and 1 point on a share nine times in ten, but another choice of orbitals often changes a share by 10 to 60% of itself, and typically moves a centre by 0.1 eV, or by 0.3 for an early metal's d and 0.7 for a metal's p."}, "notes": ["Our DFT code projects the states on free atoms' orbitals, made orthogonal by Löwdin's method, and our own script averages over energy, so counts and shares are approximate.", "A shell's centre is the mean energy of the middle 80% of its filled states, over all its element's atoms, and its marks are the means around their 10% and 90% points. Its count includes its share of the bonds, so a formally empty shell has one too.", "What a shell has below the lowest energy that is counted, as in the 2s bands of N, O and F, is left out, so its count can be short.", "Energies are from the Fermi level, and states are counted down to −12 eV, or −17 for Ba 5p. A shell may have gaps between its marks, so its centre is a mean and needn't be a level. Weight in a distant band can pull a mark far out, and the centre too.", "In reality the 5f states of U are much changed by spin–orbit coupling and by correlation, which are left out, so their figures are only a rough guide.", "Densities of states are of both spins, and are converged to about 5%, except beside narrow peaks and in dips. Those at the Fermi level are averaged over about 0.1 eV, so beside a steep edge they take in its tail.", "The rest of the states lies in shells that aren't named, such as most elements' outer s, or in no orbital, as between the atoms. Most metals' empty p shells aren't projected on, so their neighbours' counts and shares take in part of that weight.", "The empty d shell of Ba is projected on for the shares, and not for the counts.", "The d shells of Ba, Th and U are wide enough to take in part of the neighbours' states, so their weight in the filled states and at the Fermi level can be too high.", "The f shell of Th is empty in the free atom, so its count is mixed in from other states, and its weight in the filled states and at the Fermi level depends much on the projection.", "These states are calculated without spin–orbit coupling, which would split Ba 5p, Th 5f and Th 6d.", "The remaining notes are on the crystal's structure and ground state.", "A partly filled 5f shell has several states in r²SCAN, and a calculation can end in one that is up to 0.1 eV per atom above the lowest, with another gap and another ranking of the magnetic orders. In our tests, r²SCAN's volumes for metals with moments on uranium ran from 4% too small to 7% too large. In our tests against measurement, r²SCAN bound U₂N₃ too strongly, by 0.12 to 0.15 eV per atom, though it had UN's formation energy right.", "DFT can miss strong correlation in the 5f bands of uranium, so the real states at the Fermi level may be quite different.", "r²SCAN can give a metal moments that are too large, or that the real one lacks, and can choose the wrong order."], "caution": "The crystal's structure or ground state is in some doubt; see the notes after the results.", "values": {"filled_shells": {"Ba 5p": {"electrons_per_atom": 5.9, "centre_eV": -13.8, "lower_mark_eV": -14.9, "upper_mark_eV": -12.6}, "Th 6d": {"electrons_per_atom": 1.8, "centre_eV": -3.01, "lower_mark_eV": -4.0, "upper_mark_eV": -1.3}, "Th 5f": {"electrons_per_atom": 0.6, "centre_eV": -2.33, "lower_mark_eV": -3.7, "upper_mark_eV": -1.5}, "U 6d": {"electrons_per_atom": 1.9, "centre_eV": -3.3, "lower_mark_eV": -4.2, "upper_mark_eV": -2.0}, "U 5f": {"electrons_per_atom": 2.6, "centre_eV": -1.65, "lower_mark_eV": -3.1, "upper_mark_eV": -0.4}, "N 2p": {"electrons_per_atom": 4.1, "centre_eV": -2.71, "lower_mark_eV": -3.9, "upper_mark_eV": -1.7}}, "states_at_the_fermi_level_per_eV_per_atom": 0.21, "mean_states_per_eV_per_atom_in_ranges_from_the_fermi_level": {"−1.5 to 0 eV": 0.19, "−0.3 to 0 eV": 0.17, "0 to 0.3 eV": 0.27, "0 to 1.5 eV": 0.53}, "shares_at_the_fermi_level_percent": {"Ba 5d": 63, "Th 6d": 13, "U 5f": 11, "N 2p": 5, "Th 5f": 3, "U 6d": 2, "the rest": 4}, "states_at_the_fermi_level_per_eV_per_atom_of_its_element": {"Ba 5d": 0.54, "Th 6d": 0.16, "Th 5f": 0.04, "U 6d": 0.05, "U 5f": 0.27, "N 2p": 0.019}}, "structure": {"cell": {"a": 6.404, "b": 11.08, "c": 6.77, "beta": 108.36}, "sites": [["Ba", "2a", 0, 0, 0], ["Ba", "4g", 0, 0.3339, 0], ["Th", "4h", 0, 0.1667, 0.5], ["U", "2d", 0, 0.5, 0.5], ["N", "4i", 0.2493, 0, 0.6857], ["N", "8j", 0.2164, 0.3445, 0.6821]], "relaxed_in": "r²SCAN", "starting_structure": "a calculated one from the Alexandria database"}, "ground_state": {"method": "r²SCAN", "program": "our DFT code", "energy_above_hull_meV_per_atom": 0, "magnetic_order": "antiferromagnetic", "kind_of_order_is_decided_in_this_method": false}, "notes_on_the_results": {"notes": ["Within 1.5 eV of the Fermi level the density of states, per eV and atom and averaged over about 0.1 eV, is highest (1.70) at the upper end of that range. Unaveraged, it is under 0.002, as in a gap or a very light band, from about −1.13 to −0.68 eV.", "The remaining notes are on the crystal's structure and ground state.", "The ground state's moments on uranium are the spins alone, without the orbital moments that spin–orbit coupling brings. The real moments on uranium, and their order, may be quite different, and in many such metals they vanish.", "The magnetic order is undecided, since the lowest states are too close to rank with confidence."]}, "run_times": {"this_property": ["Our DFT code, r²SCAN single point with density of states, 2 runs (24 atoms, 147 k-points, 720-point k-mesh for the density of states, spin-polarised): 2.1 to 3.5 min each on 16 vCPUs.", "Of these, the runs added for the analysis of the shells (methods run: r²SCAN) used 33 vCPU-minutes.", "Of these, the runs added for the analysis of the Fermi level (methods run: r²SCAN) used 57 vCPU-minutes.", "A calculation may also rest on runs that weren't added for it."]}}